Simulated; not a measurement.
{"formula": "Ca4GdO(BO3)3", "space_group": "Cm", "property": "electronic permittivity and Born charges", "method": {"name": "HSE06 perturbation theory, with the ions held, on the structure from r²SCAN, in its magnetic order and averaged over that order's domains", "program": "dft", "known_error": "In our tests of HSE06 on 15 magnetic insulators, beside four in which it gave no value or didn't finish, the electronic permittivity was typically 6% from the measured one, and no crystal's mean error was much over 10%, except in two compounds of Eu, whose values were 20 and 51% too high."}, "notes": ["The indices and the reflectance, at normal incidence, hold well below the gap and above the vibrations, and the polarisability is by Clausius and Mossotti's relation. A single permittivity is a mean over directions, and the single index and the reflectance follow from the mean electronic permittivity. The principal indices are listed lowest first, and the birefringence is their spread.", "Tensors have x along a and y in the plane of a and b, and a Born tensor is that of the atom at its site's listed position, with a row for each direction of the field. An element's sites are numbered in the structure's order.", "The structure's stability wasn't tested in HSE06.", "The remaining notes are on the crystal's structure and ground state.", "The gap in r²SCAN is typically 20 to 30% too narrow, by our tests.", "r²SCAN can choose the wrong magnetic order, or give one to a crystal that really has none."], "structure": {"cell": {"a": 8.077, "b": 15.998, "c": 3.552, "beta": 101.28}, "sites": [["Ca", "4b", 0, 0.1127, 0], ["Ca", "4b", 0.1227, 0.3175, 0.3293], ["Gd", "2a", 0.3592, 0, 0.6728], ["B", "2a", 0.7341, 0, 0.3733], ["B", "4b", 0.3093, 0.1944, 0.7549], ["O", "2a", 0.1855, 0, 0.0924], ["O", "2a", 0.5599, 0, 0.2765], ["O", "4b", 0.1521, 0.1718, 0.5572], ["O", "4b", 0.3201, 0.4253, 0.4214], ["O", "4b", 0.3279, 0.269, 0.9502], ["O", "4b", 0.4472, 0.1429, 0.7527]], "relaxed_in": "r²SCAN", "starting_structure": "a measured one from the Crystallography Open Database"}, "values": {"electronic_permittivity": 2.92, "refractive_index": 1.71, "principal_refractive_indices": [1.69, 1.716, 1.724], "birefringence": 0.034, "reflectance_below_the_gap": 0.069, "electronic_polarisability_Å3_per_formula_unit": 21.0, "electronic_permittivity_tensor": [[2.95, 0, 0.05], [0, 2.95, 0], [0.05, 0, 2.88]], "born_charges_e": [{"site": "Ca1", "mean": 2.42, "tensor": [[2.52, -0.15, 0.05], [-0.11, 2.33, -0.02], [0.06, -0.05, 2.4]]}, {"site": "Ca2", "mean": 2.37, "tensor": [[2.37, -0.12, 0.03], [-0.11, 2.4, -0.07], [0.02, -0.06, 2.35]]}, {"site": "Gd", "mean": 3.73, "tensor": [[3.3, 0, -0.3], [0, 3.55, 0], [-0.25, 0, 4.34]]}, {"site": "B1", "mean": 2.11, "tensor": [[2.91, 0, 0.6], [0, 2.82, 0], [0.53, 0, 0.59]]}, {"site": "B2", "mean": 1.95, "tensor": [[2.29, -0.37, 0.52], [-0.42, 2.24, 0.78], [0.53, 0.76, 1.31]]}, {"site": "O1", "mean": -2.34, "tensor": [[-2.34, 0, 0.12], [0, -1.86, 0], [0.1, 0, -2.81]]}, {"site": "O2", "mean": -2.04, "tensor": [[-2.91, 0, -0.24], [0, -1.42, 0], [-0.2, 0, -1.8]]}, {"site": "O3", "mean": -1.85, "tensor": [[-2.04, -0.21, -0.45], [-0.21, -1.73, -0.13], [-0.44, -0.14, -1.77]]}, {"site": "O4", "mean": -1.88, "tensor": [[-1.97, 0.42, -0.15], [0.4, -2.3, 0.11], [-0.14, 0.09, -1.37]]}, {"site": "O5", "mean": -1.86, "tensor": [[-1.62, 0.01, -0.1], [0.02, -2.32, -0.48], [-0.09, -0.49, -1.66]]}, {"site": "O6", "mean": -1.87, "tensor": [[-2.04, 0.28, 0], [0.27, -2.16, -0.18], [-0.04, -0.12, -1.41]]}]}, "measured": ["Measured: size of the birefringence 0.035 (single crystal, at 532 nm).", "Measured: size of the birefringence 0.033 (single crystal, at 1064 nm)."], "ground_state": {"method": "r²SCAN", "program": "dft", "energy_above_hull_meV_per_atom": 0, "magnetic_order": "antiferromagnetic"}, "run_times": {"this_property": ["HSE06 single point (36 atoms, 8 k-points, spin-polarised): 52 s on 16 vCPUs (AMD EPYC).", "HSE06 DFPT permittivity and Born charges with their ground state (36 atoms, 8 k-points, further k-points of its own for the field's response, spin-polarised): 6.7 min on 32 vCPUs (AMD EPYC).", "Together these used 3.8 vCPU-hours."]}}